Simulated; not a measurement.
{"material": "C2/m NbSb₂(10-1) on Fm-3m Rh(111)", "family": "joints between two conductors", "design": {"substrate": "Rh", "film": "NbSb2", "fit": 1}, "method": "One abrupt interface between two stoichiometric slabs in vacuum, at 0 K, with the film strained to the substrate. Indices are on the axes of each space group's standard setting. Each crystal was relaxed beforehand in r²SCAN+rVV10 in VASP. The learned potential PET-MAD ranked its faces and endings, and with D3 chose the arrangement, and but for magnetic metals and some other magnets set the film's thinning and inner displacements and each slab's far face, which DFT holds as they are. r²SCAN+rVV10 in our DFT code (PAW, 480 eV, dipole correction) relaxed up to 6 Å on each side of the interface, and the same atoms of each slab alone, for up to three pairs of endings. The values are those of the pair with the highest work of separation less the cost of its two cuts, which is the potential's less what the bare slabs gain in DFT.", "check_against_measurements": {"summary": "The works were compared with published values for 30 pairs. The 6 pairs of solid elements, whose values rest on estimated surface energies, were 0.27 J/m² off (root mean square), but the 24 of a metal on a carbide, nitride or boride, mostly measured as liquid drops and then raised by 28% (the median by which the solid metals' calculated surface energies exceed their liquids' measured surface tensions), were 1.3 J/m² too high on average, and their differences hardly beat predicting none (1.15 against 1.26 J/m²). The work functions of 41 faces, nearly all of elements, were 0.31 eV off, and 0.11 eV too low on average. Works between other compounds, and the distance, are unchecked. About a fifth of the library was added after this comparison: most of its magnets, ordered alloys and semimetals, every crystal of over 24 atoms, and those with Pr, Nd or a noble gas.", "properties": {"work of separation": {"bar": "missed, with an error in a change of 1.18 J/m², against a bar of 0.45 and 1.44 for predicting no change", "least_change_taken_as_resolved": "1.45 J/m²"}, "contact potential": {"bar": "missed, with an error in a change of 0.41 eV, against a bar of 0.30 and 0.82 for predicting no change", "least_change_taken_as_resolved": "0.45 eV"}}}, "warnings": ["Nothing tests how far the two crystals would react in time, or whether this interface could be grown. Other faces, endings or oxygen contents can give very different values."], "caution": "Some of these results are doubtful; see the notes after them.", "substrate": {"formula": "Rh", "space_group": "Fm-3m", "lattice_lengths_A": [3.795, 3.795, 3.795], "face": "(111)", "cells_in_the_ending": 1, "outer_planes_before_relaxing": "Rh, Rh at 2.2 Å", "bare_work_function_eV": 5.22}, "film": {"formula": "NbSb2", "space_group": "C2/m", "lattice_lengths_A": [10.262, 3.658, 8.371], "face": "(10-1)", "cells_in_the_ending": 1, "outer_planes_before_relaxing": "Sb, Sb at 0.7 Å, Nb at 1.3 Å, Nb at 1.9 Å", "on_the_relaxed_bare_face": "each element's outermost atom lies at a depth of 0.0 Å for Sb and 1.3 Å for Nb", "note": "The lattice lengths are the unstrained crystal's, and the bare levels the strained film's.", "bare_work_function_eV": 4.75}, "fit": "2 cells of NbSb₂(10-1) on 11 of Rh(111), with [010] along [2-31], in 68.6 Å² and 102 atoms; the film is strained by +3.4% and −4.1% in the plane and +0.3% along its normal", "values": {"work_of_separation_J_per_m2": 2.61, "shortest_distance_across_A": 2.45, "contact_potential_eV": -0.47}, "standard_errors": {}, "definitions": {"work_of_separation_J_per_m2": "The energy to part the interface into two relaxed slabs, with the film still strained.", "shortest_distance_across_A": "The shortest distance between an atom of the substrate and one of the film.", "contact_potential_eV": "The film's work function less the substrate's, on the bare faces that join."}, "search": ["the learned potential PET-MAD, with D3's dispersion, relaxed 32 placings, and has a work of separation of 2.75 J/m² for this one", "NbSb₂ ends, before relaxing and in one cell of its face, in Sb, Sb at 0.7 Å, Nb at 1.3 Å, Nb at 1.9 Å"], "other_endings": [], "bonding": "shortest distance across 2.45 Å (Sb–Rh, the film's atom first); contacts within 1.17 times their covalent radii and 0.7 Å of both atoms' shortest: Sb–Rh 17.5 per nm² at 2.45–2.97 Å, Nb–Rh 7.3 per nm² at 3.08–3.27 Å", "structure": {"cell_A": [[-1.342, 6.971, 0.0], [-9.391, -2.324, 0.0], [0.0, 0.0, 38.4]], "symbols": "Rh Rh Rh Rh Rh Rh Rh Rh Rh Rh Rh Rh Rh Rh Rh Rh Rh Rh Rh Rh Rh Rh Rh Rh Rh Rh Rh Rh Rh Rh Rh Rh Rh Rh Rh Rh Rh Rh Rh Rh Rh Rh Rh Rh Rh Rh Rh Rh Rh Rh Rh Rh Rh Rh Rh Rh Rh Rh Rh Rh Rh Rh Rh Rh Rh Rh Sb Sb Nb Nb Sb Sb Sb Sb Nb Nb Sb Sb Sb Sb Nb Nb Sb Sb Sb Sb Nb Nb Sb Sb Sb Sb Nb Nb Sb Sb Sb Sb Nb Nb Sb Sb", "substrate_atoms": 66, "positions_from_the_learned_potential_A": [[-6.71, 0.77, 7.4], [-8.05, 1.55, 9.54], [-8.04, 0.0, 11.7], [-6.68, 0.76, 13.87], [-7.99, 1.53, 15.97], [-7.97, 0.05, 18.16], [-8.05, 3.1, 7.4], [-9.39, 3.87, 9.54], [-9.38, 2.33, 11.7], [-8.04, 3.1, 13.87], [-9.4, 3.9, 16.03], [-9.31, 2.3, 18.02], [-4.02, 0.77, 7.4], [-5.37, 1.55, 9.54], [-5.36, 0.0, 11.7], [-4.01, 0.79, 13.9], [-5.33, 1.57, 16.1], [-5.39, 0.02, 18.24], [-5.36, 3.1, 7.4], [-6.71, 3.87, 9.54], [-6.7, 2.33, 11.7], [-5.35, 3.1, 13.92], [-6.71, 3.87, 16.05], [-6.72, 2.34, 18.19], [-6.71, 5.42, 7.4], [-6.71, -0.78, 9.54], [-8.04, 4.65, 11.7], [-6.69, 5.42, 13.89], [-6.68, -0.79, 16.04], [-8.06, 4.66, 18.22], [-1.34, 0.77, 7.4], [-2.68, 1.55, 9.54], [-2.68, 0.0, 11.7], [-1.34, 0.78, 13.92], [-2.7, 1.55, 16.12], [-2.68, 0.01, 18.4], [-2.68, 3.1, 7.4], [-4.02, 3.87, 9.54], [-4.02, 2.33, 11.7], [-2.69, 3.1, 13.91], [-3.99, 3.88, 16.15], [-4.06, 2.4, 18.56], [-4.02, 5.42, 7.4], [-4.02, -0.78, 9.54], [-5.36, 4.65, 11.7], [-4.01, 5.43, 13.92], [-4.0, -0.75, 16.07], [-5.45, 4.69, 18.17], [-8.05, -1.55, 7.4], [-9.39, -0.78, 9.54], [-9.38, -2.32, 11.7], [-8.05, -1.55, 13.88], [-9.39, -0.77, 16.07], [-1.34, 6.94, 18.28], [-9.39, 0.77, 7.4], [-1.34, 3.87, 9.54], [-1.34, 2.33, 11.7], [-9.39, 0.77, 13.89], [-1.37, 3.87, 16.06], [-1.44, 2.39, 18.26], [-1.34, 5.42, 7.4], [-2.68, 6.19, 9.54], [-2.68, 4.65, 11.7], [-1.35, 5.43, 13.91], [-2.69, 6.19, 16.14], [-2.73, 4.67, 18.62], [-7.31, -0.24, 31.0], [-3.51, 0.61, 30.49], [-6.49, 5.43, 29.55], [-8.82, 1.22, 29.01], [-1.33, 1.29, 28.7], [-6.72, -0.09, 27.7], [-5.06, 5.82, 27.09], [-10.55, 4.4, 26.38], [-2.25, 1.03, 25.8], [-5.31, 0.3, 25.15], [-8.42, 5.07, 24.68], [-4.5, 5.99, 23.81], [-0.92, 1.41, 23.21], [-6.28, -0.0, 22.4], [-9.44, 4.76, 22.1], [-2.42, 2.88, 21.05], [-4.21, 0.64, 20.49], [-9.33, -0.64, 20.22], [-7.98, 3.24, 31.0], [-4.18, 4.1, 30.49], [-5.82, 1.94, 29.55], [-9.49, 4.71, 29.01], [-2.0, 4.78, 28.7], [-7.4, 3.4, 27.7], [-4.39, 2.34, 27.09], [-9.88, 0.91, 26.38], [-2.92, 4.52, 25.8], [-5.98, 3.79, 25.14], [-7.75, 1.59, 24.68], [-3.83, 2.49, 23.82], [-1.6, 4.88, 23.23], [-6.94, 3.49, 22.37], [-8.75, 1.28, 22.11], [-3.08, 6.41, 21.03], [-4.81, 4.17, 20.54], [-10.08, 2.82, 20.28]], "relaxed_positions_A": [[-6.71, 0.77, 7.4], [-8.05, 1.55, 9.54], [-8.04, 0.0, 11.7], [-6.69, 0.76, 13.86], [-8.01, 1.53, 15.99], [-7.99, 0.04, 18.19], [-8.05, 3.1, 7.4], [-9.39, 3.87, 9.54], [-9.38, 2.33, 11.7], [-8.05, 3.09, 13.86], [-9.4, 3.89, 16.02], [-9.31, 2.31, 18.04], [-4.02, 0.77, 7.4], [-5.37, 1.55, 9.54], [-5.36, 0.0, 11.7], [-4.02, 0.79, 13.89], [-5.34, 1.56, 16.09], [-5.4, 0.01, 18.23], [-5.36, 3.1, 7.4], [-6.71, 3.87, 9.54], [-6.7, 2.33, 11.7], [-5.36, 3.1, 13.9], [-6.73, 3.87, 16.06], [-6.72, 2.33, 18.2], [-6.71, 5.42, 7.4], [-6.71, -0.78, 9.54], [-8.04, 4.65, 11.7], [-6.69, 5.41, 13.88], [-6.7, -0.79, 16.05], [-8.05, 4.66, 18.24], [-1.34, 0.77, 7.4], [-2.68, 1.55, 9.54], [-2.68, 0.0, 11.7], [-1.35, 0.77, 13.9], [-2.71, 1.55, 16.09], [-2.7, 0.01, 18.32], [-2.68, 3.1, 7.4], [-4.02, 3.87, 9.54], [-4.02, 2.33, 11.7], [-2.69, 3.1, 13.89], [-4.01, 3.88, 16.12], [-4.05, 2.39, 18.49], [-4.02, 5.42, 7.4], [-4.02, -0.78, 9.54], [-5.36, 4.65, 11.7], [-4.02, 5.42, 13.9], [-4.02, -0.76, 16.05], [-5.44, 4.69, 18.18], [-8.05, -1.55, 7.4], [-9.39, -0.78, 9.54], [-9.38, -2.32, 11.7], [-8.05, -1.55, 13.87], [-9.39, -0.77, 16.06], [-1.35, 6.95, 18.25], [-9.39, 0.77, 7.4], [-1.34, 3.87, 9.54], [-1.34, 2.33, 11.7], [-9.39, 0.77, 13.89], [-1.38, 3.87, 16.06], [-1.41, 2.36, 18.22], [-1.34, 5.42, 7.4], [-2.68, 6.19, 9.54], [-2.68, 4.65, 11.7], [-1.35, 5.42, 13.89], [-2.7, 6.19, 16.12], [-2.72, 4.66, 18.45], [-7.32, -0.23, 31.05], [-3.52, 0.63, 30.54], [-6.5, 5.44, 29.6], [-8.83, 1.24, 29.06], [-1.34, 1.31, 28.75], [-6.74, -0.07, 27.74], [-5.07, 5.84, 27.13], [-10.56, 4.41, 26.42], [-2.26, 1.05, 25.85], [-5.31, 0.31, 25.18], [-8.42, 5.07, 24.69], [-4.47, 6.01, 23.87], [-0.91, 1.44, 23.25], [-6.27, 0.01, 22.42], [-9.42, 4.76, 22.08], [-2.42, 2.88, 21.14], [-4.17, 0.63, 20.46], [-9.4, -0.66, 20.24], [-7.99, 3.26, 31.05], [-4.19, 4.11, 30.54], [-5.83, 1.96, 29.6], [-9.5, 4.73, 29.06], [-2.01, 4.79, 28.75], [-7.41, 3.41, 27.74], [-4.4, 2.35, 27.13], [-9.89, 0.93, 26.42], [-2.93, 4.53, 25.85], [-5.98, 3.8, 25.17], [-7.74, 1.59, 24.68], [-3.81, 2.51, 23.86], [-1.57, 4.9, 23.27], [-6.92, 3.51, 22.38], [-8.73, 1.3, 22.06], [-3.07, 6.42, 21.19], [-4.77, 4.21, 20.55], [-10.18, 2.81, 20.28]], "largest_force_eV_per_A": 0.054}, "notes_on_the_results": {"warnings": ["NbSb₂ has few states at its Fermi level, which its faces, strain or doping can therefore move, and it's calculated without spin–orbit coupling."]}, "run_times": ["structure search with the learned potential PET-MAD and D3 (102 atoms): 214 s on 16 vCPUs (AMD EPYC).", "r²SCAN+rVV10 relaxation of a slab in our DFT code, 3 runs (36 to 102 atoms): 73 to 381 s each on 16 vCPUs (Intel Xeon).", "r²SCAN+rVV10 single point of a slab in our DFT code (102 atoms): 288 s on 60 vCPUs (Intel Xeon).", "r²SCAN+rVV10 single point of a slab in our DFT code, 2 runs (36 to 66 atoms): 186 to 296 s each on 16 vCPUs (Intel Xeon)."]}